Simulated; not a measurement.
{"formula": "TcPt3", "space_group": "I4/mmm", "property": "orbital make-up of the electronic states", "method": {"name": "r²SCAN, with Löwdin's projections of the states", "program": "our DFT code", "known_error": "In our tests on 61 crystals, our DFT code and VASP agreed within 0.05 eV on a centre and 1 point on a share nine times in ten, but another choice of orbitals often changes a share by 10 to 60% of itself, and typically moves a centre by 0.1 eV, or by 0.3 for an early metal's d and 0.7 for a metal's p."}, "notes": ["Our DFT code projects the states on free atoms' orbitals, made orthogonal by Löwdin's method, and our own script averages over energy, so counts and shares are approximate.", "A shell's centre is the mean energy of the middle 80% of its filled states, over all its element's atoms, and its marks are the means around their 10% and 90% points. Its count includes its share of the bonds, so a formally empty shell has one too.", "Energies are from the Fermi level, and states are counted down to −12 eV. A shell may have gaps between its marks, so its centre is a mean and needn't be a level. Weight in a distant band can pull a mark far out, and the centre too.", "Densities of states are of both spins, and are converged to about 5%, except beside narrow peaks and in dips. Those at the Fermi level are averaged over about 0.1 eV, so beside a steep edge they take in its tail.", "The rest of the states lies in shells that aren't named, such as most elements' outer s, or in no orbital, as between the atoms. Most metals' empty p shells aren't projected on, so their neighbours' counts and shares take in part of that weight.", "These states are calculated without spin–orbit coupling, which would split Pt 5d."], "caution": "The crystal's structure or ground state is in some doubt; see the notes after the results.", "values": {"filled_shells": {"Tc 4d": {"electrons_per_atom": 6.0, "centre_eV": -2.94, "lower_mark_eV": -6.3, "upper_mark_eV": -0.5}, "Pt 5d": {"electrons_per_atom": 8.9, "centre_eV": -3.89, "lower_mark_eV": -6.4, "upper_mark_eV": -1.1}}, "states_at_the_fermi_level_per_eV_per_atom": 0.57, "mean_states_per_eV_per_atom_in_ranges_from_the_fermi_level": {"−1.5 to 0 eV": 1.01, "−0.3 to 0 eV": 0.78, "0 to 0.3 eV": 0.61, "0 to 1.5 eV": 0.93}, "shares_at_the_fermi_level_percent": {"Pt 5d": 52, "Tc 4d": 40, "the rest": 7}, "states_at_the_fermi_level_per_eV_per_atom_of_its_element": {"Tc 4d": 0.91, "Pt 5d": 0.4}}, "structure": {"cell": {"a": 3.893, "c": 7.913}, "sites": [["Tc", "2a", 0, 0, 0], ["Pt", "2b", 0, 0, 0.5], ["Pt", "4d", 0, 0.5, 0.25]], "relaxed_in": "r²SCAN", "starting_structure": "a calculated one from the Materials Project"}, "ground_state": {"method": "r²SCAN", "program": "our DFT code", "energy_above_hull_meV_per_atom": 54, "magnetic_order": "antiferromagnetic"}, "notes_on_the_results": {"notes": ["Within 1.5 eV of the Fermi level the density of states, per eV and atom and averaged over about 0.1 eV, is highest (1.33) at −0.65 eV. Within 1.5 eV of the Fermi level it is lowest (0.47) at the upper end of that range.", "The remaining notes are on the crystal's structure and ground state.", "The crystal lies 54 meV per atom above another structure of this formula, one from Alexandria in space group P4/mmm.", "Only some starts reach its moments, and DFT often gives such a metal moments that the real one lacks, so this one's may not be real."]}, "run_times": {"this_property": ["Our DFT code, r²SCAN single point with density of states (8 atoms, 10×10×10 k-mesh, 19×19×19 k-mesh for the density of states, spin-polarised): 2.4 min on 16 vCPUs (Intel Xeon)."]}}